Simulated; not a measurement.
{"formula": "K4Ge(P2S6)2", "space_group": "C2/c", "property": "relaxed structure and ground state", "method": {"name": "LAK", "program": "VASP 6.6.1", "in_general": "The crystal is relaxed with density functional theory in VASP, a plane-wave PAW code, using LAK, a meta-GGA functional, with spin. DFT starts from a learned potential's guess (PET-MAD or PET-OMat) where that lies near the starting structure, and from the starting structure too where the guess goes far. A few collinear magnetic orders are tried wherever a moment survives, and the relaxation keeps the starting symmetry unless such an order lowers it. All this is at 0 K, for perfectly ordered crystals, without zero-point energy, spin–orbit coupling, a Hubbard U or long-range dispersion forces. VASP gives the energies, forces and stresses, and our own optimiser moves the atoms and the cell, with the stress corrected for the finite cutoff."}, "values": {"volume_Å3_per_atom": 26.34, "density_g_per_cm3": 2.21, "formation_energy_eV_per_atom": -0.809, "band_gap_eV": 2.66, "least_direct_gap_eV": 2.7, "magnetic_order": "none"}, "structure": {"cell": {"a": 12.272, "b": 7.853, "c": 23.319, "beta": 100.07}, "sites": [["K", "8f", 0.103, 0.0875, 0.1839], ["K", "8f", 0.1838, 0.4801, 0.5442], ["Ge", "4e", 0, 0.5395, 0.25], ["P", "8f", 0.0986, 0.2859, 0.8755], ["P", "8f", 0.1479, 0.4355, 0.3839], ["S", "8f", 0.0399, 0.3031, 0.4188], ["S", "8f", 0.0617, 0.3194, 0.6787], ["S", "8f", 0.0799, 0.2064, 0.9526], ["S", "8f", 0.1424, 0.3751, 0.2921], ["S", "8f", 0.1946, 0.1534, 0.8313], ["S", "8f", 0.196, 0.076, 0.5776]], "relaxed_in": "LAK", "starting_structure": "a measured one from the Crystallography Open Database", "before_relaxation": {"space_group": "C2/c", "cell": {"a": 12.169, "b": 7.838, "c": 23.185, "beta": 100.19}, "sites": [["K", "8f", 0.0974, 0.0821, 0.1841], ["K", "8f", 0.1862, 0.4786, 0.5458], ["Ge", "4e", 0, 0.5367, 0.25], ["P", "8f", 0.0955, 0.2906, 0.874], ["P", "8f", 0.1473, 0.4357, 0.3834], ["S", "8f", 0.0406, 0.3019, 0.4192], ["S", "8f", 0.0655, 0.3275, 0.6797], ["S", "8f", 0.0764, 0.2097, 0.9511], ["S", "8f", 0.1413, 0.3722, 0.2922], ["S", "8f", 0.1899, 0.159, 0.8285], ["S", "8f", 0.1951, 0.0711, 0.5783]]}}, "measured": ["Measured at an unlisted temperature: a = 12.169 Å, b = 7.838 Å, c = 23.185 Å and β = 100.19° (Morris et al., Journal of the American Chemical Society, 2012; COD 4119038). The relaxed volume is 1.7% larger. In the measured cell, the relaxed fractional coordinates put every atom within 0.09 Å of its measured place."], "notes_on_the_results": {"notes": ["Relaxed K₄Ge(P₂S₆)₂: space group C2/c, 42 atoms in the primitive cell, 26.34 Å³ per atom, 2.21 g/cm³", "Neighbours: K1 has 8 S at 3.18 to 3.91 Å [1 more S at 4.07 Å]. K2 has 10 S (7 at 3.26 to 3.47 and 3 at 3.90 to 4.02 Å) [1 more S at 4.74 Å]. Ge has 4 S (2 at 2.24 and 2 at 2.26 Å) [GeS₄ tetrahedron, angles 106 to 121°]. P1 and P2 have 3 S at 1.95 to 2.18 Å and 1 P at 2.27 Å. S1 and S6 have 1 P at 1.97 Å and 3 K at 3.18 to 3.47 Å. S2 has 1 P at 2.16 Å, 1 Ge at 2.24 Å (P–S–Ge 96°) and 2 K at 3.23 and 3.91 Å. S3 and S5 have 1 P at 1.95 to 1.99 Å and 3 K (2 at 3.28 to 3.39 and 1 at 3.90 to 3.91 Å). S4 has 1 P at 2.18 Å, 1 Ge at 2.26 Å (P–S–Ge 101°) and 3 K (1 at 3.36, 1 at 3.50 and 1 at 3.88 Å). The shortest K–P distance is 3.70 Å.", "Formation energy: −0.809 eV per atom, from bcc K (space group Im-3m), Ge (space group Fd-3m), black P (space group Cmce; measured enthalpies usually start from red P or else from white P, which lies higher) and orthorhombic S₈ (space group Fddd).", "Magnetism: no moments survive from a start with parallel spins.", "Band gap (LAK): 2.66 eV, indirect, from a point near k = (0.38, 0, −0.62) to a point near k = (0, 0.2, 0). At their nearest, the two edges' k-points lie 0.29 Å⁻¹ apart. The least direct gap is 2.70 eV, at Γ. Here k is in the reciprocal axes of the conventional cell."]}, "run_times": {"this_calculation": ["The learned potential PET-MAD, first guess at the structure, which DFT may not use (42 atoms): 14 s on 4 vCPUs (AMD EPYC).", "VASP, LAK single point, 2 runs (42 atoms): 7.7 min (9 k-points, spin-polarised, light settings) and 10 min (24 k-points) on 16 vCPUs (AMD EPYC).", "The learned potential PET-OMat, finite-difference Hessian to precondition DFT's relaxation (42 atoms): 12 s on 4 vCPUs (AMD EPYC).", "VASP, LAK relaxation (42 atoms, 9 k-points, 4 steps): 15 min on 16 vCPUs (AMD EPYC).", "VASP, LAK single point with band energies (42 atoms, 12 k-points, bands at 87 k-points): 69 min on 16 vCPUs (AMD EPYC).", "Together these used 27 vCPU-hours."]}}